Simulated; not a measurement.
{"material": "amorphous Hf₀.₇Lu₀.₃O₁.₈₅ on Si", "family": "amorphous insulators on silicon, germanium and other cubic channels", "design": {"channel": "Si", "host": "Hf", "guest": "Lu", "share": 0.3, "nitrogen": 0}, "what": "one periodic stack of amorphous Hf₀.₇Lu₀.₃O₁.₈₅ and Si(001), with two interfaces", "formula": "Hf28Lu12O90Si88", "method": "A stack is periodic, with two abrupt interfaces on Si(001), and has no native oxide, interlayer, hydrogen or fixed charge. The insulator has just enough extra anions to take the electrons of the faces' cut bonds. The insulator was melted and quenched between the faces by the learned potential PET-MAD, with every mass set to 25 u, under restraints that keep the channel whole, its back bonds free of anions, the anions apart and the film unpolarised. Then r²SCAN relaxed it for up to about eight steps at one k-point, with the channel's inner planes held, and lined up the two sides by the potentials at their atoms. The insulator's edges are medians over 6 cells of the glass alone, which PET-MAD quenched and r²SCAN relaxed. They are from PBE0 with 1/ε∞ of exact exchange, in one snapshot of PET-MAD's zero-point and 300 K vibrations. The channel's edges are HSE06's at r²SCAN's lattice, with the valence edge raised as spin–orbit coupling raises r²SCAN's. The code is our DFT code, but for the channel's lattice and spin–orbit shift and the glass's ε∞, which are VASP's.", "check_against_measurements": {"summary": "This method failed its check, against internal photoemission from one group on 12 channels and photoemission from seven groups on silicon. Between channels, a change in the insulator's conduction edge over the channel's valence edge was 0.68 eV off (root mean square), where 0.5 was allowed and predicting no change gives 0.70. A change of insulator was 0.69 eV off for electrons, against 0.64, and 0.87 for holes, against 0.92. Without silica, both were about twice as far off as predicting no change. Against internal photoemission, the conduction edges of insulators other than silica lay 0.5 eV too low on silicon, on average, and 0.5 eV too high on germanium. Barriers for holes were 0.7 eV too high on average, and Al₂O₃'s and HfO₂'s on silicon 0.9 to 2.3 eV too high. Nine of the alloy channels weren't compared, SiGe among them. The channel's gap, which the barrier for electrons subtracts, is unchecked, as are the density, the permittivity and the bonds.", "properties": {}}, "caveats": ["The potential feels no long-range field, and it sets where the ions near the interface end up, and so the interface's dipole. Melting eight pairs again in r²SCAN moved their mean barriers by up to 0.7 eV, and the standard errors leave that out.", "A stack has a gap if r²SCAN gives it over 0.3 eV at its one k-point. The others are averaged in, and the mean is unsound if they are the majority.", "By our own rule, a cell is partly crystallised if its cations' strongest Bragg peak is over half a perfect crystal's. Glassy ones have 0.15 to 0.4 of it, and some lie between.", "The hybrid's gaps of these glasses can miss those of real films by about 2 eV either way. Silica's is 9.9 eV against a measured 8.9 (Afanas'ev and Stesmans, 2000)."], "against_photoemission": "This very pair wasn't compared. In the check's HfO₂ on Si, the insulator's conduction edge over the channel's valence edge is 0.65 eV below the median of 3 series of measurements (whose values span 0.1 eV), and the barrier for holes is 1.12 eV above the median of 6 series of measurements (whose values span 0.6 eV). In the check's Hf₀.₇Si₀.₃O₂ on Si, the insulator's conduction edge over the channel's valence edge is 0.37 eV below the median of 2 series of measurements (whose values span 0.5 eV), and the barrier for holes is 1.20 eV above the median of 2 series of measurements (whose values span 0.6 eV). In the check's Hf₀.₉Si₀.₁O₂ on Si, the insulator's conduction edge over the channel's valence edge is 0.25 eV below one group's measured value, and the barrier for holes is 0.63 eV above one group's measured value. This design may miss by another amount.", "this_stack": {"electron_barrier_ev": 1.481, "hole_barrier_ev": 3.503, "r2scan_gap_at_one_k_point_ev": 1.225}, "mean_of_all_stacks": {"electron_barrier_ev": 1.491, "hole_barrier_ev": 3.492, "percent_with_a_gap": 100.0}, "partly_crystallised": false, "strongest_bragg_peak_of_the_cations": 0.276, "mean_atom_of_the_channel_faces": {"bonds_to_insulator_anions": 2.0, "bonds_to_insulator_cations": 0.0, "bonds_along_the_face": 0.0, "share_with_under_four_bonds": 0.0}, "largest_force_left_ev_angstrom": 0.051, "quench_ps": 14.1, "structure_from_learned_potential": {"lattice_angstrom": [[10.88, 0.0, 0.0], [0.0, 10.88, 0.0], [0.0, 0.0, 30.694]], "sites_fractional": [["Si", 0.9635, 0.9785, 0.4489], ["Si", 0.2677, 0.2613, 0.446], ["Si", 0.9814, 0.4742, 0.4333], ["Si", 0.2689, 0.7562, 0.4488], ["Si", 0.4754, 0.9696, 0.4421], ["Si", 0.7753, 0.27, 0.438], ["Si", 0.4687, 0.4757, 0.4487], ["Si", 0.766, 0.7669, 0.436], ["Si", 0.1313, 0.3643, 0.3968], ["Si", 0.3724, 0.1202, 0.4006], ["Si", 0.119, 0.8709, 0.4068], ["Si", 0.3694, 0.6174, 0.4012], ["Si", 0.6187, 0.3772, 0.4018], ["Si", 0.8771, 0.1198, 0.3977], ["Si", 0.6194, 0.8731, 0.3959], ["Si", 0.8774, 0.6262, 0.394], ["Si", 0.0016, 0.2442, 0.3535], ["Si", 0.2429, 0.9966, 0.3575], ["Si", 0.006, 0.7533, 0.3546], ["Si", 0.248, 0.4983, 0.3542], ["Si", 0.4984, 0.2475, 0.3562], ["Si", 0.7471, 0.9998, 0.3538], ["Si", 0.4959, 0.7424, 0.3547], ["Si", 0.7436, 0.4994, 0.3545], ["Si", 0.125, 0.125, 0.3101], ["Si", 0.375, 0.375, 0.3101], ["Si", 0.125, 0.625, 0.3101], ["Si", 0.375, 0.875, 0.3101], ["Si", 0.625, 0.125, 0.3101], ["Si", 0.875, 0.375, 0.3101], ["Si", 0.625, 0.625, 0.3101], ["Si", 0.875, 0.875, 0.3101], ["Si", 0.0, 0.0, 0.2658], ["Si", 0.25, 0.25, 0.2658], ["Si", 0.0, 0.5, 0.2658], ["Si", 0.25, 0.75, 0.2658], ["Si", 0.5, 0.0, 0.2658], ["Si", 0.75, 0.25, 0.2658], ["Si", 0.5, 0.5, 0.2658], ["Si", 0.75, 0.75, 0.2658], ["Si", 0.125, 0.375, 0.2215], ["Si", 0.375, 0.125, 0.2215], ["Si", 0.125, 0.875, 0.2215], ["Si", 0.375, 0.625, 0.2215], ["Si", 0.625, 0.375, 0.2215], ["Si", 0.875, 0.125, 0.2215], ["Si", 0.625, 0.875, 0.2215], ["Si", 0.875, 0.625, 0.2215], ["Si", 0.0, 0.25, 0.1772], ["Si", 0.25, 0.0, 0.1772], ["Si", 0.0, 0.75, 0.1772], ["Si", 0.25, 0.5, 0.1772], ["Si", 0.5, 0.25, 0.1772], ["Si", 0.75, 0.0, 0.1772], ["Si", 0.5, 0.75, 0.1772], ["Si", 0.75, 0.5, 0.1772], ["Si", 0.125, 0.125, 0.1329], ["Si", 0.375, 0.375, 0.1329], ["Si", 0.125, 0.625, 0.1329], ["Si", 0.375, 0.875, 0.1329], ["Si", 0.625, 0.125, 0.1329], ["Si", 0.875, 0.375, 0.1329], ["Si", 0.625, 0.625, 0.1329], ["Si", 0.875, 0.875, 0.1329], ["Si", 0.9952, 0.0022, 0.0855], ["Si", 0.2572, 0.2462, 0.0904], ["Si", 0.0015, 0.4956, 0.0894], ["Si", 0.2452, 0.7587, 0.0871], ["Si", 0.4981, 0.0003, 0.0893], ["Si", 0.7469, 0.2556, 0.0857], ["Si", 0.4968, 0.5018, 0.0873], ["Si", 0.7518, 0.7515, 0.0893], ["Si", 0.14, 0.3747, 0.0481], ["Si", 0.3773, 0.1254, 0.0435], ["Si", 0.1153, 0.8752, 0.038], ["Si", 0.3815, 0.6426, 0.0448], ["Si", 0.6127, 0.3745, 0.0392], ["Si", 0.8748, 0.1343, 0.0397], ["Si", 0.633, 0.8861, 0.047], ["Si", 0.8692, 0.6167, 0.0465], ["Si", 0.0245, 0.2541, 0.0011], ["Si", 0.227, 0.0315, 0.0004], ["Si", 0.0139, 0.7047, 0.9998], ["Si", 0.2451, 0.522, 0.0057], ["Si", 0.5156, 0.2191, 0.993], ["Si", 0.732, 0.0186, 0.9971], ["Si", 0.5261, 0.7564, 0.0008], ["Si", 0.7145, 0.5304, 0.0002], ["O", 0.0998, 0.4994, 0.889], ["O", 0.4487, 0.246, 0.947], ["O", 0.9426, 0.7898, 0.8464], ["Lu", 0.6437, 0.954, 0.717], ["Lu", 0.7163, 0.7612, 0.6215], ["Hf", 0.4386, 0.1763, 0.7544], ["Hf", 0.7575, 0.1961, 0.7524], ["O", 0.7922, 0.0536, 0.5575], ["O", 0.8776, 0.5795, 0.5465], ["O", 0.6916, 0.4142, 0.5388], ["Lu", 0.8085, 0.2077, 0.8663], ["Hf", 0.3522, 0.5757, 0.9064], ["O", 0.9335, 0.7599, 0.7652], ["Hf", 0.5903, 0.9444, 0.8252], ["O", 0.062, 0.0103, 0.5811], ["O", 0.4592, 0.817, 0.8494], ["O", 0.4797, 0.8579, 0.7649], ["Hf", 0.773, 0.236, 0.5447], ["Hf", 0.1994, 0.4039, 0.61], ["O", 0.2244, 0.1978, 0.8794], ["O", 0.8904, 0.2981, 0.7206], ["O", 0.715, 0.1351, 0.6877], ["O", 0.2853, 0.4838, 0.6616], ["O", 0.2926, 0.6985, 0.7283], ["O", 0.1848, 0.5096, 0.7709], ["Lu", 0.4619, 0.5531, 0.6345], ["O", 0.3521, 0.3205, 0.7324], ["O", 0.5276, 0.5766, 0.9045], ["O", 0.3077, 0.486, 0.9599], ["O", 0.2779, 0.0661, 0.7605], ["O", 0.8532, 0.8749, 0.4592], ["O", 0.1986, 0.7965, 0.7935], ["Hf", 0.394, 0.6626, 0.5431], ["O", 0.3755, 0.3602, 0.4654], ["Hf", 0.6065, 0.4933, 0.7591], ["Hf", 0.0685, 0.9099, 0.6433], ["O", 0.9868, 0.3553, 0.9647], ["O", 0.6051, 0.3092, 0.7537], ["O", 0.8536, 0.2742, 0.8013], ["O", 0.9583, 0.2753, 0.5474], ["O", 0.6114, 0.3031, 0.875], ["O", 0.022, 0.7907, 0.5236], ["Hf", 0.0557, 0.6209, 0.5286], ["Hf", 0.8906, 0.9301, 0.803], ["O", 0.279, 0.001, 0.9513], ["Hf", 0.8686, 0.676, 0.7023], ["O", 0.5001, 0.0421, 0.8778], ["O", 0.5726, 0.6188, 0.5755], ["O", 0.7584, 0.5905, 0.7468], ["Hf", 0.9442, 0.4907, 0.9242], ["Lu", 0.5991, 0.191, 0.6318], ["Hf", 0.3323, 0.4967, 0.7251], ["O", 0.701, 0.6787, 0.4715], ["O", 0.994, 0.0322, 0.4975], ["O", 0.0375, 0.3459, 0.6378], ["O", 0.6248, 0.6472, 0.9894], ["O", 0.3755, 0.8609, 0.456], ["O", 0.802, 0.6333, 0.8827], ["O", 0.271, 0.6208, 0.8444], ["O", 0.5092, 0.3616, 0.6186], ["Lu", 0.605, 0.9809, 0.5453], ["Lu", 0.9133, 0.2025, 0.6615], ["O", 0.2617, 0.9113, 0.6529], ["O", 0.2382, 0.9693, 0.8652], ["Hf", 0.3759, 0.7249, 0.7978], ["O", 0.7809, 0.941, 0.9564], ["O", 0.3508, 0.4078, 0.8698], ["O", 0.1195, 0.2958, 0.8022], ["Lu", 0.1409, 0.7956, 0.8642], ["O", 0.3883, 0.1969, 0.8172], ["Hf", 0.91, 0.9092, 0.5521], ["O", 0.4878, 0.8305, 0.9569], ["Lu", 0.4961, 0.3635, 0.5498], ["Lu", 0.326, 0.9162, 0.7211], ["Hf", 0.6749, 0.4841, 0.8863], ["O", 0.7842, 0.2808, 0.6136], ["O", 0.7589, 0.4849, 0.9522], ["O", 0.875, 0.3792, 0.4504], ["O", 0.998, 0.5409, 0.722], ["O", 0.7561, 0.8166, 0.6877], ["O", 0.9503, 0.6826, 0.9511], ["Hf", 0.1083, 0.6825, 0.7482], ["Lu", 0.9006, 0.4551, 0.6043], ["O", 0.599, 0.0769, 0.7779], ["O", 0.5505, 0.9943, 0.6144], ["O", 0.6753, 0.5265, 0.8214], ["O", 0.9593, 0.1499, 0.901], ["O", 0.119, 0.1388, 0.9801], ["O", 0.0879, 0.5285, 0.5838], ["Hf", 0.1943, 0.4441, 0.8383], ["O", 0.2204, 0.249, 0.5769], ["O", 0.3295, 0.6983, 0.6015], ["O", 0.5027, 0.5376, 0.4973], ["O", 0.8477, 0.3934, 0.8833], ["O", 0.5385, 0.0228, 0.4844], ["O", 0.1259, 0.6072, 0.9934], ["O", 0.7641, 0.0123, 0.8459], ["O", 0.6271, 0.1208, 0.9825], ["Hf", 0.415, 0.8619, 0.6175], ["O", 0.4542, 0.8399, 0.5522], ["O", 0.0527, 0.5311, 0.4747], ["O", 0.7373, 0.8083, 0.5522], ["O", 0.9634, 0.5279, 0.8096], ["O", 0.0438, 0.9021, 0.9144], ["O", 0.1949, 0.1999, 0.4861], ["O", 0.2508, 0.6891, 0.4984], ["Hf", 0.4372, 0.2347, 0.8814], ["O", 0.8161, 0.0181, 0.7525], ["Lu", 0.8653, 0.8216, 0.9124], ["Hf", 0.7013, 0.5993, 0.5286], ["Hf", 0.1125, 0.0729, 0.9129], ["O", 0.4436, 0.559, 0.7813], ["O", 0.0174, 0.0471, 0.6746], ["Hf", 0.0964, 0.1605, 0.5404], ["O", 0.4662, 0.0497, 0.7035], ["O", 0.5279, 0.757, 0.65], ["O", 0.8162, 0.5977, 0.6444], ["O", 0.51, 0.5219, 0.7027], ["O", 0.7143, 0.8129, 0.8067], ["O", 0.2836, 0.7502, 0.913], ["O", 0.3448, 0.4867, 0.5683], ["O", 0.5887, 0.1896, 0.56], ["Hf", 0.8239, 0.6525, 0.8154], ["Hf", 0.9876, 0.3939, 0.7677], ["O", 0.9135, 0.8411, 0.6132], ["Hf", 0.3912, 0.9037, 0.9078], ["Hf", 0.1998, 0.1206, 0.8179], ["O", 0.0493, 0.7666, 0.6908], ["O", 0.0386, 0.0303, 0.8148], ["O", 0.7363, 0.205, 0.4825]]}, "structure_after_r2scan": {"lattice_angstrom": [[10.88, 0.0, 0.0], [0.0, 10.88, 0.0], [0.0, 0.0, 30.694]], "sites_fractional": [["Si", 0.967, 0.9797, 0.4486], ["Si", 0.269, 0.2653, 0.4457], ["Si", 0.9827, 0.4784, 0.4323], ["Si", 0.2745, 0.7588, 0.4485], ["Si", 0.4779, 0.9727, 0.4421], ["Si", 0.7763, 0.2763, 0.4374], ["Si", 0.4721, 0.4775, 0.4482], ["Si", 0.7698, 0.7693, 0.4357], ["Si", 0.1319, 0.3667, 0.3968], ["Si", 0.3731, 0.1222, 0.401], ["Si", 0.1216, 0.8718, 0.4072], ["Si", 0.3725, 0.6196, 0.4012], ["Si", 0.62, 0.3798, 0.4011], ["Si", 0.8773, 0.1221, 0.3986], ["Si", 0.6217, 0.8757, 0.3965], ["Si", 0.8785, 0.6288, 0.3933], ["Si", 0.0024, 0.2452, 0.3536], ["Si", 0.2448, 0.9978, 0.3573], ["Si", 0.0076, 0.7551, 0.3542], ["Si", 0.2498, 0.4997, 0.3541], ["Si", 0.4989, 0.2485, 0.3559], ["Si", 0.7488, 0.0012, 0.3538], ["Si", 0.4985, 0.7447, 0.3546], ["Si", 0.745, 0.5011, 0.354], ["Si", 0.125, 0.125, 0.3101], ["Si", 0.375, 0.375, 0.3101], ["Si", 0.125, 0.625, 0.3101], ["Si", 0.375, 0.875, 0.3101], ["Si", 0.625, 0.125, 0.3101], ["Si", 0.875, 0.375, 0.3101], ["Si", 0.625, 0.625, 0.3101], ["Si", 0.875, 0.875, 0.3101], ["Si", 0.0, 0.0, 0.2658], ["Si", 0.25, 0.25, 0.2658], ["Si", 0.0, 0.5, 0.2658], ["Si", 0.25, 0.75, 0.2658], ["Si", 0.5, 0.0, 0.2658], ["Si", 0.75, 0.25, 0.2658], ["Si", 0.5, 0.5, 0.2658], ["Si", 0.75, 0.75, 0.2658], ["Si", 0.125, 0.375, 0.2215], ["Si", 0.375, 0.125, 0.2215], ["Si", 0.125, 0.875, 0.2215], ["Si", 0.375, 0.625, 0.2215], ["Si", 0.625, 0.375, 0.2215], ["Si", 0.875, 0.125, 0.2215], ["Si", 0.625, 0.875, 0.2215], ["Si", 0.875, 0.625, 0.2215], ["Si", 0.0, 0.25, 0.1772], ["Si", 0.25, 0.0, 0.1772], ["Si", 0.0, 0.75, 0.1772], ["Si", 0.25, 0.5, 0.1772], ["Si", 0.5, 0.25, 0.1772], ["Si", 0.75, 0.0, 0.1772], ["Si", 0.5, 0.75, 0.1772], ["Si", 0.75, 0.5, 0.1772], ["Si", 0.125, 0.125, 0.1329], ["Si", 0.375, 0.375, 0.1329], ["Si", 0.125, 0.625, 0.1329], ["Si", 0.375, 0.875, 0.1329], ["Si", 0.625, 0.125, 0.1329], ["Si", 0.875, 0.375, 0.1329], ["Si", 0.625, 0.625, 0.1329], ["Si", 0.875, 0.875, 0.1329], ["Si", 0.9956, 0.002, 0.0859], ["Si", 0.2571, 0.2462, 0.0907], ["Si", 0.0018, 0.495, 0.0897], ["Si", 0.2457, 0.7574, 0.0875], ["Si", 0.4989, 0.9994, 0.0895], ["Si", 0.7472, 0.2545, 0.086], ["Si", 0.4969, 0.5016, 0.0875], ["Si", 0.7519, 0.7507, 0.0896], ["Si", 0.1396, 0.374, 0.0484], ["Si", 0.3775, 0.1247, 0.0441], ["Si", 0.1148, 0.8733, 0.0386], ["Si", 0.3809, 0.6417, 0.045], ["Si", 0.6125, 0.373, 0.0397], ["Si", 0.8753, 0.1334, 0.0401], ["Si", 0.633, 0.8845, 0.0471], ["Si", 0.8695, 0.6153, 0.0468], ["Si", 0.026, 0.2514, 0.0019], ["Si", 0.2279, 0.0282, 0.0016], ["Si", 0.0142, 0.7025, 0.0006], ["Si", 0.2445, 0.5207, 0.0064], ["Si", 0.5155, 0.2173, 0.9942], ["Si", 0.7325, 0.0177, 0.9981], ["Si", 0.5269, 0.7539, 0.0015], ["Si", 0.7152, 0.5287, 0.0012], ["O", 0.0994, 0.5064, 0.8898], ["O", 0.4496, 0.2432, 0.9476], ["O", 0.9429, 0.7857, 0.8464], ["Lu", 0.6467, 0.9524, 0.7168], ["Lu", 0.7197, 0.7624, 0.6219], ["Hf", 0.4413, 0.1745, 0.7554], ["Hf", 0.7604, 0.1932, 0.7524], ["O", 0.7938, 0.0522, 0.5543], ["O", 0.8862, 0.5926, 0.5447], ["O", 0.7124, 0.4223, 0.5453], ["Lu", 0.8109, 0.2048, 0.867], ["Hf", 0.3524, 0.5689, 0.9073], ["O", 0.9347, 0.7566, 0.7651], ["Hf", 0.5908, 0.94, 0.8253], ["O", 0.0617, 0.0144, 0.5819], ["O", 0.4621, 0.8114, 0.85], ["O", 0.4798, 0.8585, 0.7665], ["Hf", 0.7773, 0.2352, 0.5443], ["Hf", 0.1999, 0.4066, 0.6099], ["O", 0.2292, 0.1878, 0.8808], ["O", 0.8949, 0.2946, 0.7211], ["O", 0.7187, 0.1332, 0.6883], ["O", 0.2877, 0.4825, 0.6621], ["O", 0.2952, 0.6981, 0.7288], ["O", 0.1861, 0.5072, 0.7705], ["Lu", 0.4646, 0.5549, 0.6356], ["O", 0.3557, 0.3194, 0.7335], ["O", 0.5274, 0.5679, 0.9056], ["O", 0.3094, 0.4817, 0.9612], ["O", 0.2798, 0.0644, 0.7613], ["O", 0.8582, 0.8746, 0.4609], ["O", 0.1975, 0.7924, 0.7941], ["Hf", 0.3995, 0.662, 0.5433], ["O", 0.376, 0.3653, 0.4642], ["Hf", 0.6084, 0.4908, 0.7598], ["Hf", 0.0697, 0.9123, 0.6429], ["O", 0.9904, 0.3503, 0.9642], ["O", 0.6084, 0.3071, 0.754], ["O", 0.8556, 0.2703, 0.8017], ["O", 0.9608, 0.2788, 0.5478], ["O", 0.6124, 0.2999, 0.8756], ["O", 0.0379, 0.7984, 0.5261], ["Hf", 0.0653, 0.6264, 0.527], ["Hf", 0.8927, 0.9264, 0.8031], ["O", 0.2793, 0.9949, 0.9525], ["Hf", 0.8707, 0.6717, 0.7019], ["O", 0.4987, 0.0382, 0.8778], ["O", 0.5752, 0.6181, 0.5758], ["O", 0.76, 0.5866, 0.7466], ["Hf", 0.9445, 0.4893, 0.9258], ["Lu", 0.6051, 0.1922, 0.6323], ["Hf", 0.3351, 0.4948, 0.7255], ["O", 0.7035, 0.6817, 0.4714], ["O", 0.9978, 0.0352, 0.4973], ["O", 0.0359, 0.3533, 0.6375], ["O", 0.6263, 0.6456, 0.9898], ["O", 0.379, 0.8642, 0.4575], ["O", 0.8028, 0.6297, 0.883], ["O", 0.2737, 0.6188, 0.8444], ["O", 0.5212, 0.3664, 0.6205], ["Lu", 0.6061, 0.9818, 0.5451], ["Lu", 0.9207, 0.2058, 0.661], ["O", 0.2631, 0.9121, 0.6528], ["O", 0.2372, 0.9619, 0.8655], ["Hf", 0.3762, 0.7228, 0.7983], ["O", 0.7812, 0.9424, 0.9566], ["O", 0.3448, 0.4033, 0.8705], ["O", 0.1226, 0.2938, 0.8036], ["Lu", 0.1407, 0.7882, 0.8649], ["O", 0.3902, 0.1945, 0.8176], ["Hf", 0.9146, 0.9102, 0.5511], ["O", 0.4898, 0.8267, 0.9569], ["Lu", 0.5124, 0.3733, 0.5516], ["Lu", 0.3276, 0.9161, 0.7214], ["Hf", 0.6765, 0.4801, 0.8868], ["O", 0.7882, 0.2734, 0.6141], ["O", 0.7592, 0.4825, 0.9529], ["O", 0.8771, 0.3839, 0.4508], ["O", 0.9992, 0.5395, 0.7227], ["O", 0.759, 0.814, 0.6882], ["O", 0.9466, 0.6831, 0.9523], ["Hf", 0.1101, 0.6821, 0.7471], ["Lu", 0.8991, 0.4548, 0.5991], ["O", 0.6016, 0.0755, 0.7786], ["O", 0.556, 0.9935, 0.6151], ["O", 0.6765, 0.523, 0.8218], ["O", 0.9638, 0.1464, 0.9006], ["O", 0.1196, 0.1345, 0.9813], ["O", 0.0917, 0.5271, 0.5809], ["Hf", 0.1908, 0.4477, 0.8385], ["O", 0.218, 0.2479, 0.5796], ["O", 0.3333, 0.6991, 0.6018], ["O", 0.5111, 0.5353, 0.4977], ["O", 0.8498, 0.3898, 0.8848], ["O", 0.5398, 0.0269, 0.4848], ["O", 0.1257, 0.605, 0.992], ["O", 0.7663, 0.0062, 0.8469], ["O", 0.6277, 0.12, 0.9834], ["Hf", 0.4174, 0.8627, 0.6178], ["O", 0.4584, 0.8396, 0.5528], ["O", 0.0542, 0.5393, 0.4731], ["O", 0.7396, 0.8063, 0.552], ["O", 0.965, 0.5228, 0.8104], ["O", 0.0432, 0.8969, 0.9147], ["O", 0.199, 0.2069, 0.4874], ["O", 0.2576, 0.6892, 0.4982], ["Hf", 0.4375, 0.2304, 0.8823], ["O", 0.816, 0.0142, 0.7531], ["Lu", 0.8631, 0.821, 0.9125], ["Hf", 0.7093, 0.6098, 0.529], ["Hf", 0.1149, 0.0663, 0.914], ["O", 0.4459, 0.5576, 0.7818], ["O", 0.0214, 0.0476, 0.6758], ["Hf", 0.099, 0.1635, 0.5402], ["O", 0.4676, 0.0476, 0.7042], ["O", 0.5294, 0.759, 0.6511], ["O", 0.8193, 0.5984, 0.6428], ["O", 0.5124, 0.522, 0.7034], ["O", 0.715, 0.8082, 0.8065], ["O", 0.2853, 0.7445, 0.9134], ["O", 0.3516, 0.486, 0.5696], ["O", 0.5923, 0.1924, 0.5606], ["Hf", 0.8248, 0.6491, 0.8156], ["Hf", 0.9907, 0.3903, 0.7682], ["O", 0.9125, 0.8474, 0.6133], ["Hf", 0.3912, 0.8985, 0.9084], ["Hf", 0.2014, 0.1176, 0.8188], ["O", 0.0496, 0.7658, 0.69], ["O", 0.0395, 0.0284, 0.8139], ["O", 0.7312, 0.2191, 0.4828]]}, "definitions": "The barrier for holes is the channel's valence edge less the insulator's, and that for electrons is the insulator's conduction edge less the channel's. By our own rule, the glass's valence edge passes over one filled level for every 20 anions, which in oxides usually puts it 0.2 to 0.7 eV under the highest, and with nitrogen can put it further. Its conduction edge passes over up to as many empty levels that are spread over fewer than ten atoms.", "run_times": ["r²SCAN and HSE06 on the channel's crystal in our DFT code (8 atoms): 26 s on 16 vCPUs (Intel Xeon).", "melt, quench and vibrations of the glass with PET-MAD, 6 runs (97 atoms): 1,562 to 2,015 s each on 4 vCPUs (AMD EPYC).", "r²SCAN relaxation of the glass in our DFT code, 6 runs (97 atoms): 125 to 621 s each on 16 vCPUs (AMD EPYC, Intel Xeon).", "levels of the glass in our DFT code, once with HSE06 and twice with dielectric-dependent PBE0, 6 runs (97 atoms): 399 to 731 s each on 16 vCPUs (AMD EPYC, Intel Xeon).", "melt and quench of the insulator on the channel with PET-MAD, 10 runs (218 atoms): 558 to 1,897 s each on 16 vCPUs (AMD EPYC, Intel Xeon).", "r²SCAN relaxation of the stack in our DFT code, 10 runs (218 atoms): 153 to 348 s each on 16 vCPUs (AMD EPYC, Intel Xeon)."]}